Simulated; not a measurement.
{"formula": "Ni2IrTe6", "space_group": "P-31m", "property": "relaxed structure and formation energy", "method": {"name": "r²SCAN+rVV10", "program": "dft", "known_error": "On layered crystals in our tests, it missed measured formation enthalpies by 0.08 eV per atom and volumes by 1.9% on average. Its competing phases and elements may have used one too. Put on one zero, their energies agreed within 0.13 meV per atom in nine of ten, but about one magnetic run in fifty ended in another state."}, "notes": ["A learned potential took the relaxation's first steps, and DFT finished it. No distortion of lower symmetry was looked for, except any that an order of spins or orbitals brings, so the crystal may be unstable against one.", "The values with spin–orbit coupling rest on a further run, with no atom moved. All the others leave it out.", "The hull is built from a list of measured and predicted phases of these elements, in the same method. Most of those were relaxed by a learned potential and then loosely by DFT, which in a few left the potential's cell as it was.", "In our tests the cohesive energies of 22 transition metals missed by 0.4 eV per atom on average, and a compound carries its elements' errors in proportion.", "The states at the Fermi level are averaged over about 0.1 eV.", "The formation energy is relative to ferromagnetic fcc Ni, fcc Ir and trigonal Te.", "Our list of phases has no other structure of this formula, so none was compared."], "structure": {"cell": {"a": 6.76, "c": 5.331}, "sites": [["Ni", "2c", "1/3", "2/3", 0], ["Ir", "1a", 0, 0, 0], ["Te", "6k", 0.3402, 0, 0.2436]], "relaxed_in": "r²SCAN+rVV10", "before_relaxation": {"source": "a guess, made by putting other elements into another crystal's structure, and relaxing or resizing it with learned potentials", "space_group": "P-31m", "cell": {"a": 6.818, "c": 5.382}, "sites": [["Ni", "2c", "1/3", "2/3", 0], ["Ir", "1a", 0, 0, 0], ["Te", "6k", 0.3398, 0, 0.2392]]}}, "values": {"formation_energy_eV_per_atom": -0.275, "energy_above_hull_meV_per_atom": 2, "cohesive_energy_eV_per_atom": 3.88, "band_gap_eV": 0.0, "states_at_fermi_level_per_eV_per_atom": 0.37, "unenhanced_sommerfeld_coefficient_mJ_per_K2_per_mol_of_atoms": 0.87, "density_g_per_cm3": 8.46, "volume_Å3_per_atom": 23.44, "magnetic_order": "none", "formation_energy_with_spin_orbit_eV_per_atom": -0.269, "band_gap_with_spin_orbit_eV": 0.0, "states_at_fermi_level_with_spin_orbit_per_eV_per_atom": 0.37, "dimensions_of_bonding": 2, "is_polar": false, "nearest_neighbours_Å": {"Ni–Te": 2.58, "Ir–Te": 2.64}, "neighbours": {"Ni": "6 Te at 2.58 Å [NiTe₆ octahedron, angles 82 to 97°]", "Ir": "6 Te at 2.64 Å [IrTe₆ octahedron, angles 82 to 98°]", "Te": "2 Ni at 2.58 Å and 1 Ir at 2.64 Å"}, "shortest_distances_of_other_pairs_Å": {"Ni–Ni": 3.9, "Ni–Ir": 3.9}, "lowest_mixture_of_other_formulas": [{"formula": "NiTe2", "space_group": "P-3m1", "share_of_atoms": 0.667, "formation_energy_eV_per_atom": -0.245, "structure_is_from": "the Materials Project"}, {"formula": "IrTe2", "space_group": "C2/m", "share_of_atoms": 0.333, "formation_energy_eV_per_atom": -0.341, "structure_is_from": "the Materials Project"}], "energy_above_that_mixture_meV_per_atom": 2}, "notes_on_the_results": {"notes": ["Through its 6 Te, Ni shares edges with 3 Ni and 3 Ir. Through its 6 Te, Ir shares edges with 6 Ni.", "The strongest bonds, judged by their lengths, form layers, and the shortest contact between those is Te–Te at 3.48 Å.", "The relaxed crystal is itself among the listed phases, one built by analogy with a form of Ni₂RhTe₆.", "No lower state came from starting with parallel or opposed spins."]}, "run_times": {"relaxation_and_ground_state": ["The learned potential PET-OMat, first guess at the structure, which DFT may not use (9 atoms): 8 s on 4 vCPUs (AMD EPYC).", "r²SCAN+rVV10 single point, 7 runs (9 atoms): from 8 s (80 k-points, spin-polarised) to 34 s (162 k-points, spin-polarised, light settings) on 4 vCPUs (AMD EPYC), summing to 2.4 min.", "r²SCAN+rVV10 single point, 4 runs (18 atoms, spin-polarised, light settings): from 13 s (81 k-points) to 26 s (96 k-points) on 16 vCPUs (AMD EPYC), summing to 77 s.", "r²SCAN+rVV10 relaxation, 2 runs (9 atoms): 15 s (252 k-points, 7 steps) and 21 s (640 k-points, 5 steps) on 16 vCPUs (AMD EPYC).", "r²SCAN+rVV10 single point with band energies (9 atoms, 288 k-points, bands at 157 k-points): 12 s on 16 vCPUs (AMD EPYC).", "r²SCAN+rVV10 single point with density of states (9 atoms, 96 k-points, 768-point k-mesh for the density of states): 9 s on 16 vCPUs (AMD EPYC).", "r²SCAN+rVV10+SOC single point with density of states (9 atoms, 96 k-points, 768-point k-mesh for the density of states): 22 s on 16 vCPUs (AMD EPYC).", "Together these used 52 vCPU-minutes."]}}